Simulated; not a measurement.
{"formula": "K3Cu3Th2S7", "space_group": "Cmcm", "property": "band gap", "method": {"name": "HSE06, without phonons or spin–orbit coupling, but for the values that name the coupling", "program": "dft", "known_error": "In our tests on 80 compounds of Cu or Ag, HSE06 missed the measured gap by 0.35 eV on average, and was usually too narrow."}, "notes": ["The change that spin–orbit coupling makes to the gap is from HSE06 made self-consistent with it.", "Coordinates of k are in the reciprocal axes of the conventional cell."], "values": {"band_gap_eV": 2.32, "gap_type": "direct", "valence_top_at": "zone-boundary point k = (0, 1, 0)", "conduction_bottom_at": "zone-boundary point k = (0, 1, 0)", "least_direct_gap_eV": 2.32, "band_gap_with_spin_orbit_eV": 2.32, "least_direct_gap_with_spin_orbit_eV": 2.32}, "structure": {"cell": {"a": 4.057, "b": 14.174, "c": 24.697}, "sites": [["K", "4c", 0, 0.0692, 0.25], ["K", "8f", 0, 0.4541, 0.5619], ["Cu", "4c", 0, 0.3416, 0.25], ["Cu", "8f", 0, 0.2626, 0.037], ["Th", "8f", 0, 0.1905, 0.6418], ["S", "4c", 0, 0.7495, 0.25], ["S", "8f", 0, 0.1427, 0.532], ["S", "8f", 0, 0.1818, 0.1196], ["S", "8f", 0, 0.4345, 0.1728]], "relaxed_in": "r²SCAN", "starting_structure": "a measured one from the Crystallography Open Database"}, "measured": ["The measured optical gap is 2.49 eV, at an unstated temperature, by optical spectroscopy, taken here to be of the form with space group Cmcm (Selby et al., Inorganic Chemistry, 2005).", "A measured optical gap includes the effect of vibrations, which usually narrow it, by as much as 1 eV in the widest gaps. The exciton's binding lowers it too, and only some calculations include that. It can lie above a calculated one where the gap is indirect or forbidden, or where it is read from a Tauc plot, which depends on the kind of transition that is assumed."], "ground_state": {"method": "r²SCAN", "program": "dft", "energy_above_hull_meV_per_atom": 0, "band_gap_eV": 1.61, "band_gap_with_spin_orbit_eV": 1.6, "magnetic_order": "none"}, "notes_on_the_results": {"notes": ["The remaining notes are on the crystal's structure and ground state.", "The crystal's relaxation began in space group Pbcn with 60 atoms in the primitive cell, and ended within 0.03 Å of the higher symmetry of space group Cmcm."]}, "run_times": {"this_property": ["HSE06 single point with band energies (30 atoms, 20 k-points, bands at 2 k-points): 1.7 min on 32 vCPUs (Intel Xeon).", "HSE06 single point (30 atoms, 12 k-points): 17 s on 32 vCPUs (AMD EPYC).", "HSE06+SOC single point (30 atoms, 12 k-points): 2.0 min on 32 vCPUs (AMD EPYC).", "Together these used 2.1 vCPU-hours."]}}